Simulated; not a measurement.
{"formula": "Ag2FeF6", "space_group": "P4_2/mnm", "property": "magnetic ordering temperature, exchange couplings and magnons", "method": {"name": "r²SCAN linear response, with a classical Monte Carlo", "program": "The DFT code and UppASD 6.0.2"}, "notes": ["The spins are turned slightly, with all the electrons free to relax, and the energy is mapped on E = −Σ J e·e over pairs of unit vectors, so a positive J favours parallel spins.", "The response leaves out the U with which the crystal was relaxed.", "The Curie–Weiss temperature is much rougher than an ordering temperature, and can have the wrong sign where couplings compete.", "A coupling's neighbours are the number of such pairs that an atom of its first site has, on average.", "The remaining notes are on the crystal's structure and ground state.", "r²SCAN+U can choose the wrong magnetic order, or give one to a crystal that really has none."], "caution": "Some of these results are doubtful; see the notes after them.", "values": {"curie_temperature_K": 226, "mean_field_temperature_K": 293, "curie_weiss_temperature_K": 293, "model_keeps_the_order": true, "magnon_bandwidth_meV": 53, "spin_wave_stiffness_meV_Å2": 226, "exchange_stiffness_pJ_per_m": 2.9, "mean_spins_with_what_they_induce_μB": {"Fe": 4.0}, "chief_couplings": [{"pair": "Fe–Fe", "distance_Å": 4.96, "neighbours": 4, "J_meV": 9.1}, {"pair": "Fe–Fe", "distance_Å": 6.24, "neighbours": 8, "J_meV": 1.2}, {"pair": "Fe–Fe", "distance_Å": 7.02, "neighbours": 2, "J_meV": 11.8}, {"pair": "Fe–Fe", "distance_Å": 7.02, "neighbours": 2, "J_meV": 0.0}, {"pair": "Fe–Fe", "distance_Å": 9.39, "neighbours": 16, "J_meV": 0.29}]}, "structure": {"cell": {"a": 4.964, "c": 10.324}, "sites": [["Ag", "4e", 0, 0, 0.3366], ["Fe", "2a", 0, 0, 0], ["F", "4f", 0.2706, 0.2706, 0], ["F", "8j", 0.3125, 0.3125, 0.3593]], "relaxed_in": "r²SCAN+U (U = 2.5 eV on Fe)", "starting_structure": "a calculated one from the Open Quantum Materials Database"}, "ground_state": {"method": "r²SCAN+U", "program": "dft", "energy_above_hull_meV_per_atom": 24, "magnetic_order": "ferrimagnetic"}, "notes_on_the_results": {"notes": ["An oxide or a halide without a gap is often a false metal, whose couplings can be far from the real crystal's.", "In this calculation it is a metal. The moment on Ag (0.26 μB) counts as induced, and not as a spin. Induced moments are by Hirshfeld's partitioning.", "All of one atom's couplings add up to: Fe +75.7 meV. The model fades them out between 12 and 24 Å, and each sum is of the faded ones, though the chief couplings are given whole.", "In the model this order is stable against every small turn, so no spiral, canting or other order lies lower.", "The magnons are from linear spin-wave theory without anisotropy. Their stiffness is the geometric mean of three principal values that run from 100 to 330 meV Å². The higher magnons would be broadened by the electrons' spin flips.", "The response is on a k-mesh of 432 points, with a smearing of 0.1 eV.", "A metal's distant couplings converge slowly. In our test on 142 metals of up to 16 atoms, by the force theorem, a k-mesh 1.5 times as fine, with the couplings faded out by 36 Å, changed the mean-field temperature by a median 1%. It changed those stiffnesses and magnon speeds that we would give as values by a median 3%, and one in ten by over 14%, and it reversed the order's stability against small turns in 9 of the metals.", "The remaining notes are on the crystal's structure and ground state.", "The crystal comes out as a metal with its U, which suits insulators: a U favours moments, and an order of charges or orbitals that would open a gap can be missed."]}, "run_times": {"this_property": ["r²SCAN single point (18 atoms, 64 k-points, spin-polarised, light settings): 34 s on 4 vCPUs (AMD EPYC).", "r²SCAN single point with exchange couplings (18 atoms, 432 k-points, spin-polarised): 7.9 min on 8 vCPUs (Intel Xeon).", "UppASD, classical Heisenberg Monte Carlo temperature scan with the model's ground state and spin waves (2 spins and 456 couplings per cell, supercells of some thousands of spins): 2.5 min on 2 vCPUs (AMD EPYC).", "Together these used 70 vCPU-minutes."]}}